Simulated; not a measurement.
{"formula": "ScFe2Si2", "space_group": "Pbcm", "property": "magnetic ground state among collinear orders", "method": {"name": "r²SCAN", "program": "dft", "known_error": "On insulators without a U in our tests, it told rightly whether a magnet has a net moment or is an antiferromagnet in 124 of 135, missed measured ordered moments by 0.4 μB on average, and gave an order to 9 of 22 that really have none."}, "notes": ["The moments are spins alone, and a site's is that within a sphere whose radius is about 0.4 of its atom's shortest bond.", "A label such as Fe1 counts that element's sites, in the structure's order."], "caution": "Some of these results are doubtful; see the notes after them.", "structure": {"cell": {"a": 7.457, "b": 7.073, "c": 4.99}, "sites": [["Sc", "4d", 0.2458, 0.0954, 0.25], ["Fe", "4c", 0.6154, 0.25, 0], ["Fe", "4d", 0.1139, 0.4883, 0.25], ["Si", "4c", 0.9501, 0.25, 0], ["Si", "4d", 0.4148, 0.4498, 0.25]], "relaxed_in": "r²SCAN", "starting_structure": "a measured one from the Crystallography Open Database"}, "values": {"magnetic_order": "antiferromagnetic", "kind_of_order_is_decided_in_this_method": true, "net_moment_μB_per_formula_unit": 0.0, "site_moments_μB": {"Sc": [0.04, -0.04], "Fe1": [2.2, -2.2], "Fe2": [1.01, -1.01]}, "list_of_orders": [{"order": "the ground state's order (spins opposed in none of the Fe1–Fe1 pairs at 2.47 Å, none of the Fe1–Fe2 pairs at 2.97 Å, all of the Fe2–Fe2 pairs at 3.01 Å and all of the Fe1–Fe1 pairs at 3.93 Å)", "energy_meV_per_magnetic_atom": -86}, {"order": "spins opposed in none of the Fe1–Fe1 pairs at 2.47 Å, none of the Fe1–Fe2 pairs at 2.97 Å, none of the Fe2–Fe2 pairs at 3.01 Å and all of the Fe1–Fe1 pairs at 3.93 Å (0.3 to 2.1 μB on Fe)", "energy_meV_per_magnetic_atom": -72}, {"order": "spins opposed in none of the Fe1–Fe1 pairs at 2.47 Å, none of the Fe1–Fe2 pairs at 2.97 Å, none of the Fe2–Fe2 pairs at 3.01 Å and all of the Fe1–Fe1 pairs at 3.93 Å (0.4 to 2.1 μB on Fe)", "energy_meV_per_magnetic_atom": -72}, {"order": "parallel spins on Fe1 with Fe2 opposed (0.4 to 1.6 μB on Fe)", "energy_meV_per_magnetic_atom": 0}, {"order": "spins opposed in all of the Fe1–Fe1 pairs at 2.47 Å, half of the Fe1–Fe2 pairs at 2.97 Å, none of the Fe2–Fe2 pairs at 3.01 Å and all of the Fe1–Fe1 pairs at 3.93 Å", "energy_meV_per_magnetic_atom": 103}]}, "ground_state": {"method": "r²SCAN", "program": "dft", "energy_above_hull_meV_per_atom": 0}, "notes_on_the_results": {"notes": ["By their coarse meshes of k-points, the list's energies can be several meV off.", "Spins are parallel out to 2.49 Å, and opposed in all of the Fe2–Fe2 pairs at 3.02 Å and in all at 3.92 Å. The spins form alternating (110) layers, 1.1 to 1.4 Å apart.", "This is the lowest state found from 50 collinear starts. The list's distances and energies, per Fe, are from rougher runs with fewer k-points, on the structure relaxed from parallel spins. With the two compared states relaxed and with the full k-points, this state lies 94 meV per Fe below the state whose large Fe spins are parallel. The list leaves out further states, from −10.6 up.", "Calculated moments can open a gap as narrow as this crystal's in one that is really a metal, as r²SCAN's do in TaSe₂, though a real gap may also be wider."]}}